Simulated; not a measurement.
{"formula": "Mn2Os(CN)6", "space_group": "P-31m", "property": "magnetic ground state among collinear orders", "method": {"name": "r²SCAN", "program": "dft", "known_error": "On insulators without a U in our tests, it told rightly whether a magnet has a net moment or is an antiferromagnet in 124 of 135, missed measured ordered moments by 0.4 μB on average, and gave an order to 9 of 22 that really have none. Its competing phases and elements may have used any of our builds. Put on one zero, their energies agreed within 0.13 meV per atom in nine of ten, but about one magnetic run in fifty ended in another state."}, "notes": ["The moments are spins alone, and a site's is that within a sphere whose radius is about 0.4 of its atom's shortest bond.", "The values with spin–orbit coupling rest on a further run, with no atom moved and the spins started along c. All the others leave it out."], "caution": "Some of these results are doubtful; see the notes after them.", "structure": {"cell": {"a": 6.053, "c": 6.707}, "sites": [["Mn", "2c", "1/3", "2/3", 0], ["Os", "1b", 0, 0, 0.5], ["C", "6k", 0.2582, 0, 0.313], ["N", "6k", 0.3916, 0, 0.1856]], "relaxed_in": "r²SCAN", "starting_structure": "a calculated one from the Open Quantum Materials Database"}, "values": {"magnetic_order": "antiferromagnetic", "kind_of_order_is_decided_in_this_method": true, "net_moment_μB_per_formula_unit": 0.0, "site_moments_μB": {"Mn": [4.23, -4.23]}, "with_spin_orbit": {"sizes_of_spin_moments_μB": {"Mn": 4.23}}, "without_it_on_the_same_k_points": {"sizes_of_spin_moments_μB": {"Mn": 4.23}}, "list_of_orders": [{"order": "the ground state's order (spins opposed in all of the Mn–Mn pairs at 3.49 Å and all at 6.71 Å)", "energy_meV_per_magnetic_atom": -12.2}, {"order": "spins opposed in all of the Mn–Mn pairs at 3.49 Å and none at 6.71 Å", "energy_meV_per_magnetic_atom": -11.2}, {"order": "spins opposed in 2/3 of the Mn–Mn pairs at 3.49 Å and all at 6.71 Å", "energy_meV_per_magnetic_atom": -8.9}, {"order": "spins opposed in 2/3 of the Mn–Mn pairs at 3.49 Å and none at 6.71 Å", "energy_meV_per_magnetic_atom": -8.4}, {"order": "parallel spins", "energy_meV_per_magnetic_atom": 0}]}, "ground_state": {"method": "r²SCAN", "program": "dft", "energy_above_hull_meV_per_atom": 130}, "notes_on_the_results": {"notes": ["By their coarse meshes of k-points, the list's energies can be several meV off.", "Spins are opposed in all of the Mn–Mn pairs at 3.49 Å.", "This is the lowest state found from eight collinear starts. The list's distances and energies, per Mn, are from rougher runs with fewer k-points, on the structure relaxed from parallel spins. With the full k-points, and relaxed only where that promised a gain, this state lies 12.2 meV per Mn below parallel spins. Relaxing this order promised next to no gain, so its structure is the one to which the parallel start relaxed. The list leaves out further states, from −6.5 up.", "Without a U, the gap in r²SCAN of a compound with moments on an open d shell can be several times too narrow."]}}